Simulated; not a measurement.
{"formula": "Rb4PtP2", "space_group": "R-3m", "property": "Bader charges", "method": {"name": "r²SCAN+rVV10, with Bader's analysis of the density", "program": "our DFT code", "known_error": "In our tests on over 100 crystals, our DFT code's and VASP's mean charges of an element differed by 0.01 e in the median, and by about 0.3 e at most, in perchlorates, where our DFT code's match a calculation with all the electrons."}, "notes": ["A Bader charge is not an oxidation state: in a salt it's usually smaller, and in an alloy it also counts how the atoms share the space.", "Our own script averages the atoms' charges, and gives any maximum of the density on a bond between two like atoms of a non-metal or metalloid to those atoms.", "The values leave out spin–orbit coupling.", "The remaining notes are on the crystal's structure and ground state.", "Without a U, the gap in r²SCAN+rVV10 of a compound with moments on an open d shell can be several times too narrow.", "The magnetic orders were compared without spin–orbit coupling, which is strong on Pt, and can change which is lowest.", "r²SCAN+rVV10 can choose the wrong magnetic order, or give one to a crystal that really has none."], "caution": "The crystal's structure or ground state is in some doubt; see the notes after the results.", "values": {"mean_charges_e": {"Rb": 0.74, "Pt": -0.81, "P": -1.08}, "mean_basin_volumes_Å3": {"Rb": 31.8, "Pt": 35.3, "P": 44.0}}, "structure": {"cell": {"a": 5.769, "c": 26.845}, "sites": [["Rb", "6c", 0, 0, 0.2111], ["Rb", "6c", 0, 0, 0.3724], ["Pt", "3a", 0, 0, 0], ["P", "6c", 0, 0, 0.0835]], "relaxed_in": "r²SCAN+rVV10", "starting_structure": "a calculated one from the Alexandria database"}, "ground_state": {"method": "r²SCAN+rVV10", "program": "our DFT code", "energy_above_hull_meV_per_atom": 29, "magnetic_order": "antiferromagnetic"}, "notes_on_the_results": {"notes": ["The basins leave out 3% of the cell, where the density is under 0.001 electrons per bohr³.", "The remaining notes are on the crystal's structure and ground state.", "A non-collinear magnetic order, of which none was calculated, is likely to be lower.", "In its magnetic order, a distortion strains the crystal by up to 0.2%, which is averaged out in the structure that is given."]}, "run_times": {"this_property": ["Our DFT code, r²SCAN+rVV10 single point with Bader charges (14 atoms, 80 k-points, spin-polarised): 36 s on 16 vCPUs (Intel Xeon)."]}}